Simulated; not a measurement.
{"formula": "Zr10Ge7", "space_group": "P-31m", "property": "relaxed structure and formation energy", "method": {"name": "r²SCAN", "program": "dft", "known_error": "On alloys and other crystals with few anions or none in our tests, it missed measured formation enthalpies by 0.05 eV per atom and volumes by 1.5% on average. Its competing phases and elements may have used one too. Put on one zero, their energies agreed within 0.13 meV per atom in nine of ten, but about one magnetic run in fifty ended in another state."}, "notes": ["A learned potential took the relaxation's first steps, and DFT finished it. No distortion of lower symmetry was looked for, except any that an order of spins or orbitals brings, so the crystal may be unstable against one.", "The hull is built from a list of measured and predicted phases of these elements, in the same method. Most of those were relaxed by a learned potential and then loosely by DFT, which in a few left the potential's cell as it was.", "In our tests the cohesive energies of 22 transition metals missed by 0.4 eV per atom on average, and a compound carries its elements' errors in proportion.", "The states at the Fermi level are averaged over about 0.1 eV.", "A label such as Zr1 counts that element's sites, in the structure's order.", "The formation energy is relative to ω-Zr (lower in r²SCAN than its usual form) and diamond Ge.", "Our list of phases has no other structure of this formula, so none was compared."], "structure": {"cell": {"a": 8.195, "c": 5.718}, "sites": [["Zr", "2c", "1/3", "2/3", 0], ["Zr", "2d", "1/3", "2/3", 0.5], ["Zr", "6k", 0.2638, 0, 0.2598], ["Ge", "1a", 0, 0, 0], ["Ge", "6k", 0.3886, 0, 0.7521]], "relaxed_in": "r²SCAN", "before_relaxation": {"source": "a guess, made by putting other elements into another crystal's structure, and relaxing or resizing it with learned potentials", "space_group": "P-31m", "cell": {"a": 8.239, "c": 5.694}, "sites": [["Zr", "2c", "1/3", "2/3", 0], ["Zr", "2d", "1/3", "2/3", 0.5], ["Zr", "6k", 0.263, 0, 0.2607], ["Ge", "1a", 0, 0, 0], ["Ge", "6k", 0.389, 0, 0.7494]]}}, "values": {"formation_energy_eV_per_atom": -0.882, "energy_above_hull_meV_per_atom": 19, "cohesive_energy_eV_per_atom": 5.83, "band_gap_eV": 0.0, "states_at_fermi_level_per_eV_per_atom": 0.46, "unenhanced_sommerfeld_coefficient_mJ_per_K2_per_mol_of_atoms": 1.08, "density_g_per_cm3": 7.09, "volume_Å3_per_atom": 19.56, "magnetic_order": "none", "dimensions_of_bonding": 3, "is_polar": false, "nearest_neighbours_Å": {"Zr–Ge": 2.62, "Zr–Zr": 2.86}, "neighbours": {"Zr1": "8 Zr (2 at 2.86 and 6 at 3.40 Å) and 6 Ge at 2.90 Å", "Zr2": "8 Zr (2 at 2.86 and 6 at 3.35 Å) and 6 Ge at 2.92 Å", "Zr3": "6 Ge at 2.62 to 3.08 Å and 10 Zr at 3.35 to 3.74 Å", "Ge1": "6 Zr at 2.62 Å [octahedron]", "Ge2": "9 Zr at 2.82 to 3.08 Å"}, "shortest_distances_of_other_pairs_Å": {"Ge–Ge": 3.37}, "lowest_mixture_of_other_formulas": [{"formula": "Zr3Ge2", "space_group": "P4/mbm", "share_of_atoms": 0.735, "formation_energy_eV_per_atom": -0.894, "structure_is_by_analogy": true}, {"formula": "Zr5Ge4", "space_group": "P4_12_12", "share_of_atoms": 0.265, "formation_energy_eV_per_atom": -0.921, "structure_is_from": "the Materials Project"}], "energy_above_that_mixture_meV_per_atom": 19}, "notes_on_the_results": {"notes": ["The relaxed crystal is itself among the listed phases, one built by analogy with a form of Zr₁₀Sn₇.", "No lower state came from starting with parallel or opposed spins. The first, coarse run had moments, which died in the relaxation."]}, "run_times": {"relaxation_and_ground_state": ["The learned potential PET-MAD, first guess at the structure, which DFT may not use (17 atoms): 14 s on 4 vCPUs (AMD EPYC).", "r²SCAN single point, 8 runs (17 atoms): from 18 s to 34 s (both of those: 96 k-points, spin-polarised, light settings) on 4 vCPUs (AMD EPYC), summing to 3.4 min.", "r²SCAN single point, 3 runs: from 11 s (17 atoms, 324 k-points) to 50 s (34 atoms, 48 k-points, spin-polarised, light settings) on 16 vCPUs (AMD EPYC), summing to 94 s.", "r²SCAN relaxation, 3 runs (17 atoms): from 19 s (324 k-points, 4 steps) to 31 s (175 k-points, spin-polarised, 5 steps) on 16 vCPUs (AMD EPYC), summing to 80 s.", "r²SCAN single point with band energies (17 atoms, 175 k-points, bands at 95 k-points): 16 s on 16 vCPUs (AMD EPYC).", "Together these used 65 vCPU-minutes."]}}